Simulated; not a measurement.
{"material": "amorphous Ta₀.₇Y₀.₃O₂.₂ on 4H-SiC", "family": "amorphous insulators on GaN and silicon carbide", "design": {"channel": "4H-SiC", "host": "Ta", "guest": "Y", "share": 0.3, "nitrogen": 0}, "what": "one cell of amorphous Ta₀.₇Y₀.₃O₂.₂", "formula": "Ta21Y9O66", "method": "Quenched from the melt with the learned potential PET-MAD, which also gave the vibrations, and relaxed with its cell in r²SCAN (our DFT code). The gap with vibrations is from one snapshot, so its difference from the gap at rest is noisy. A gap is at Γ. It passes over one filled level for every 20 anions, and up to as many empty ones that are spread over fewer than ten atoms. The optical permittivity is from r²SCAN in VASP.", "check_against_measurements": {"summary": "Barriers for holes were compared with 18 photoemission values from three groups, mostly of simple oxides on GaN. A change of insulator within one group's values was 0.63 eV off, against 1.03 eV for predicting no change, but among the metal oxides alone it was hardly better than predicting no change. Barriers for electrons failed the same check (1.6 eV off, no better than no change), and oxynitrides, the interface's own dipole and the other properties are unchecked.", "properties": {"barrier for holes": {"bar": "missed, with an error in a change of 0.63 eV, where 0.5 was allowed and predicting no change gives 1.03", "least_change_taken_as_resolved": "0.65 eV"}}, "failed": {"barrier for electrons": "an error in a change of 1.63 eV, against a bar of 0.50 and 1.60 for predicting no change"}}, "known_limit": "Against 12 measured cases on GaN and SiC, ten of this method's conduction edges were within about 0.8 eV, as often high as low. MgO's was about 3 eV too low, and that of an oxide of Al and Ti 1.5 eV too high. So a change in the barrier for electrons between insulators was no better than predicting none.", "caveats": ["By our own rule, a cell is partly crystallised if its cations' strongest Bragg peak is over half a perfect crystal's. Glassy ones have 0.15 to 0.4 of it, and some lie between.", "The hybrid's gaps of these glasses can miss those of real films by about 2 eV either way. Silica's is 9.9 eV against a measured 8.9 (Afanas'ev and Stesmans, 2000), and MgO's barriers on GaN are 2.3 eV for holes and 0.1 for electrons, against a measured 1.2 and 2.8 (Supardan and colleagues, 2019)."], "quench_ps": 14.1, "partly_crystallised": false, "density_g_cm3": 6.767, "optical_permittivity_zz": 3.919, "gap_ev": {"r2scan": 4.186, "hse06": 5.269, "dielectric_dependent_pbe0": 6.088, "dielectric_dependent_pbe0_with_vibrations": 5.86}, "cations": {"Ta": {"anions_around": 5.714, "median_bond_angstrom": 1.972}, "Y": {"anions_around": 7.111, "median_bond_angstrom": 2.335}}, "largest_force_left_ev_angstrom": 0.085, "structure_from_learned_potential": {"lattice_angstrom": [[11.214, 0.0, 0.0], [0.0, 11.214, 0.0], [0.0, 0.0, 11.214]], "sites_fractional": [["O", 0.417, 0.8798, 0.9293], ["Ta", 0.6325, 0.276, 0.6288], ["O", 0.0096, 0.5549, 0.8637], ["O", 0.1732, 0.906, 0.8927], ["Ta", 0.1285, 0.7417, 0.3344], ["O", 0.3176, 0.9001, 0.6796], ["O", 0.5346, 0.753, 0.2411], ["Y", 0.6893, 0.7723, 0.5807], ["O", 0.8953, 0.8597, 0.0396], ["O", 0.4293, 0.0099, 0.4443], ["O", 0.7491, 0.3916, 0.5497], ["O", 0.6483, 0.4107, 0.3172], ["O", 0.018, 0.5583, 0.0945], ["O", 0.3828, 0.5779, 0.7515], ["Ta", 0.4175, 0.6313, 0.2625], ["Ta", 0.8726, 0.9883, 0.1497], ["O", 0.6925, 0.6362, 0.4449], ["O", 0.2494, 0.1143, 0.6153], ["Ta", 0.3231, 0.008, 0.9967], ["O", 0.7246, 0.0458, 0.1658], ["O", 0.3396, 0.2945, 0.4573], ["O", 0.6182, 0.3213, 0.7886], ["Ta", 0.9618, 0.9475, 0.4569], ["Ta", 0.9385, 0.4528, 0.9728], ["Ta", 0.7794, 0.8346, 0.8876], ["O", 0.2965, 0.7135, 0.3491], ["O", 0.1288, 0.9365, 0.3674], ["O", 0.6633, 0.3132, 0.0811], ["O", 0.2524, 0.1593, 0.2694], ["O", 0.2999, 0.3309, 0.7424], ["O", 0.813, 0.5456, 0.2478], ["O", 0.5507, 0.5429, 0.1373], ["Y", 0.464, 0.7705, 0.7691], ["Ta", 0.4156, 0.5451, 0.5898], ["O", 0.314, 0.082, 0.839], ["Y", 0.4437, 0.242, 0.8586], ["O", 0.9038, 0.106, 0.0064], ["O", 0.9996, 0.0851, 0.2127], ["Y", 0.0684, 0.7307, 0.9877], ["O", 0.8589, 0.6537, 0.62], ["O", 0.2592, 0.4884, 0.5713], ["O", 0.9061, 0.3062, 0.8818], ["O", 0.6672, 0.8221, 0.0205], ["O", 0.0863, 0.3312, 0.6174], ["Y", 0.1834, 0.5096, 0.7671], ["O", 0.7706, 0.9832, 0.8353], ["O", 0.8936, 0.3705, 0.1288], ["O", 0.4908, 0.6941, 0.5796], ["Y", 0.5609, 0.1473, 0.1302], ["Ta", 0.4872, 0.3387, 0.3867], ["Y", 0.749, 0.1761, 0.8739], ["O", 0.2423, 0.9326, 0.1287], ["O", 0.0267, 0.7724, 0.4725], ["O", 0.9665, 0.1103, 0.4734], ["O", 0.4975, 0.6703, 0.9437], ["Ta", 0.3763, 0.5662, 0.0035], ["Y", 0.9162, 0.2759, 0.5504], ["O", 0.8805, 0.918, 0.3124], ["Ta", 0.9822, 0.7526, 0.6537], ["O", 0.8489, 0.8888, 0.5663], ["Ta", 0.1598, 0.0379, 0.2303], ["Ta", 0.0387, 0.1919, 0.9464], ["O", 0.0826, 0.7778, 0.1836], ["O", 0.0767, 0.5862, 0.3302], ["Ta", 0.6988, 0.4638, 0.1311], ["Ta", 0.7606, 0.4955, 0.4088], ["O", 0.2323, 0.6155, 0.9352], ["Ta", 0.2431, 0.2835, 0.597], ["Ta", 0.5101, 0.8105, 0.0763], ["Ta", 0.9939, 0.4586, 0.2429], ["O", 0.0636, 0.9269, 0.642], ["O", 0.6756, 0.756, 0.7803], ["O", 0.3779, 0.1645, 0.0419], ["O", 0.381, 0.4028, 0.9671], ["Ta", 0.1821, 0.9887, 0.7461], ["O", 0.5815, 0.1308, 0.9408], ["O", 0.1151, 0.3547, 0.2399], ["Y", 0.2718, 0.3118, 0.1331], ["O", 0.0771, 0.1269, 0.8], ["O", 0.3617, 0.715, 0.1125], ["O", 0.7797, 0.5219, 0.9912], ["O", 0.119, 0.6711, 0.6842], ["Ta", 0.4291, 0.0163, 0.5991], ["O", 0.7719, 0.1891, 0.6639], ["O", 0.5902, 0.2293, 0.4562], ["O", 0.9205, 0.4128, 0.3998], ["O", 0.3247, 0.5117, 0.1689], ["O", 0.4953, 0.1675, 0.6623], ["O", 0.9348, 0.7831, 0.8235], ["O", 0.4451, 0.5175, 0.3917], ["O", 0.1574, 0.1199, 0.0444], ["O", 0.4683, 0.9676, 0.1187], ["O", 0.519, 0.4145, 0.5819], ["O", 0.4548, 0.2886, 0.2355], ["O", 0.1052, 0.3478, 0.9783], ["O", 0.5538, 0.9151, 0.6455]]}, "structure_after_r2scan": {"lattice_angstrom": [[11.875, 0.084, 0.113], [0.084, 11.584, 0.086], [0.113, 0.086, 10.091]], "sites_fractional": [["O", 0.4421, 0.8907, 0.9207], ["Ta", 0.6385, 0.2617, 0.6163], ["O", 0.9692, 0.4664, 0.7391], ["O", 0.2128, 0.8931, 0.8955], ["Ta", 0.1049, 0.7552, 0.3256], ["O", 0.3486, 0.9145, 0.6631], ["O", 0.512, 0.721, 0.2501], ["Y", 0.7382, 0.8113, 0.5435], ["O", 0.8457, 0.874, 0.093], ["O", 0.4321, 0.0552, 0.3858], ["O", 0.7484, 0.3867, 0.5459], ["O", 0.6408, 0.4454, 0.304], ["O", 0.0072, 0.5539, 0.0265], ["O", 0.4372, 0.4932, 0.8005], ["Ta", 0.3788, 0.6365, 0.2793], ["Ta", 0.8509, 0.0063, 0.1877], ["O", 0.741, 0.6451, 0.4366], ["O", 0.2682, 0.1038, 0.599], ["Ta", 0.34, 0.9959, 0.0176], ["O", 0.7103, 0.0677, 0.1882], ["O", 0.3418, 0.3327, 0.4144], ["O", 0.6109, 0.3017, 0.7932], ["Ta", 0.9765, 0.979, 0.4845], ["Ta", 0.9304, 0.4422, 0.9179], ["Ta", 0.7772, 0.845, 0.9103], ["O", 0.2604, 0.7219, 0.3589], ["O", 0.1217, 0.936, 0.3823], ["O", 0.6939, 0.3043, 0.0819], ["O", 0.2074, 0.173, 0.3559], ["O", 0.3059, 0.3208, 0.6894], ["O", 0.8155, 0.5199, 0.2073], ["O", 0.5455, 0.5131, 0.0653], ["Y", 0.5011, 0.8013, 0.7434], ["Ta", 0.43, 0.5278, 0.6185], ["O", 0.3175, 0.0871, 0.8572], ["Y", 0.4346, 0.2466, 0.8558], ["O", 0.9064, 0.1091, 0.0405], ["O", 0.9864, 0.07, 0.2809], ["Y", 0.1105, 0.723, 0.9615], ["O", 0.8598, 0.6772, 0.6454], ["O", 0.2789, 0.5527, 0.5984], ["O", 0.8932, 0.2768, 0.852], ["O", 0.6571, 0.7866, 0.0283], ["O", 0.1063, 0.3333, 0.5763], ["Y", 0.1642, 0.4752, 0.7441], ["O", 0.7548, 0.9944, 0.8794], ["O", 0.9429, 0.3489, 0.0883], ["O", 0.5027, 0.6651, 0.6051], ["Y", 0.5311, 0.115, 0.1941], ["Ta", 0.5034, 0.363, 0.3712], ["Y", 0.7221, 0.1766, 0.9177], ["O", 0.2278, 0.9538, 0.1467], ["O", 0.0071, 0.7751, 0.4758], ["O", 0.9775, 0.1268, 0.5384], ["O", 0.4815, 0.6793, 0.9139], ["Ta", 0.3847, 0.5419, 0.98], ["Y", 0.9201, 0.3016, 0.615], ["O", 0.8439, 0.9377, 0.376], ["Ta", 0.979, 0.7627, 0.6757], ["O", 0.8813, 0.908, 0.6227], ["Ta", 0.1466, 0.0646, 0.2498], ["Ta", 0.0263, 0.2015, 0.9538], ["O", 0.0712, 0.8021, 0.1582], ["O", 0.0563, 0.6063, 0.2902], ["Ta", 0.6884, 0.4575, 0.0984], ["Ta", 0.7724, 0.4975, 0.3983], ["O", 0.2394, 0.5815, 0.9191], ["Ta", 0.2417, 0.2597, 0.5398], ["Ta", 0.5022, 0.7857, 0.0674], ["Ta", 0.9963, 0.4649, 0.2167], ["O", 0.0923, 0.9231, 0.6457], ["O", 0.6903, 0.7972, 0.7623], ["O", 0.3504, 0.1363, 0.1101], ["O", 0.3511, 0.375, 0.9836], ["Ta", 0.2061, 0.9923, 0.7456], ["O", 0.5469, 0.1354, 0.9748], ["O", 0.1241, 0.3866, 0.2417], ["Y", 0.2845, 0.311, 0.1769], ["O", 0.0924, 0.1059, 0.825], ["O", 0.3515, 0.7013, 0.097], ["O", 0.7795, 0.4965, 0.9428], ["O", 0.0943, 0.6692, 0.7467], ["Ta", 0.4437, 0.0234, 0.5593], ["O", 0.7663, 0.1803, 0.6595], ["O", 0.5943, 0.2345, 0.4226], ["O", 0.9251, 0.4309, 0.3939], ["O", 0.335, 0.5059, 0.1801], ["O", 0.5073, 0.1496, 0.6496], ["O", 0.9344, 0.7984, 0.8641], ["O", 0.4468, 0.5296, 0.402], ["O", 0.1251, 0.1714, 0.0992], ["O", 0.4619, 0.9361, 0.1439], ["O", 0.5216, 0.3922, 0.5711], ["O", 0.4739, 0.2996, 0.2101], ["O", 0.0935, 0.3462, 0.902], ["O", 0.5662, 0.9184, 0.5678]]}, "run_times": ["r²SCAN and HSE06 on the channel's crystal in our DFT code (8 atoms): 8 s on 16 vCPUs (Intel Xeon).", "melt, quench and vibrations of the glass with PET-MAD, 6 runs (96 atoms): 1,650 to 1,811 s each on 4 vCPUs (AMD EPYC).", "r²SCAN relaxation of the glass in our DFT code, 6 runs (96 atoms): 253 to 549 s each on 16 vCPUs (AMD EPYC, Intel Xeon).", "levels of the glass in our DFT code, once with HSE06 and twice with dielectric-dependent PBE0, 6 runs (96 atoms): 205 to 773 s each on 16 vCPUs (AMD EPYC, Intel Xeon).", "melt and quench of the insulator on the channel with PET-MAD, 10 runs (276 atoms): 785 to 1,964 s each on 16 vCPUs (AMD EPYC, Intel Xeon).", "r²SCAN relaxation of the stack in our DFT code, 10 runs (372 atoms): 167 to 410 s each on 16 vCPUs (AMD EPYC, Intel Xeon)."]}